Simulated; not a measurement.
{"property": "hyperfine couplings of a paramagnetic defect, as ESR and ENDOR would see them", "host": "wurtzite GaN", "formula": "GaN", "defect": "a vacancy of Ga", "symbol": "v_Ga", "charge": -2, "spin_S": "1/2", "method": "Every coupling is calculated by DFT, and not measured, in the plane-wave PAW program VASP 6.6.1 (a patched build), with the tensors as in Szász, Hornos, Marsman and Gali (Phys. Rev. B 88, 075202). Each is under its method's name: the screened hybrid HSE06; DD-PBE0, an unscreened hybrid with a share of 1/ε∞ = 0.184 of exact exchange (with ε∞ from r²SCAN in our DFT code); the meta-GGA r²SCAN; or the GGA PBEsol. With less exact exchange a trapped carrier tends to spread further. The cell has 156 sites, on r²SCAN's lattice from our DFT code, with the Γ point alone, a cutoff of 405 eV and the PAW files Ga_d_GW and N. The starting structure and the spin came from an earlier search over sites, shapes and spins, in r²SCAN and HSE06 in our DFT code. HSE06 relaxed it at that spin, aiming at forces under 0.05 eV/Å. Each method was then made self-consistent at that one structure and spin, from HSE06's orbitals. To show the one k-point's error, which is probably smaller in the hybrids, PBEsol was also run on a 2×2×2 Monkhorst–Pack mesh. The contact term includes VASP's perturbative term for the core's polarisation at N, which VASP finds with a GGA's potential in every method. It leaves out the frozen core's polarisation at Ga. The calculation is scalar-relativistic, with no spin–orbit coupling, and so has no g shift and no orbital term. It has no vibrations either. Nuclear spins, moments and abundances are from EasySpin's table, after Stone (IAEA INDC(NDS)-0658 and 0650).", "lab_check": "For nuclei other than transition-metal guests' own, the method passed its check against 73 measured couplings of 45 centres: HSE06's median error in a coupling's size was 7%, with 65 within 30%. DD-PBE0's was 7%, r²SCAN's 10% and PBEsol's 19%. HSE06's median error in 16 measured quadrupole couplings' sizes was 8%, and 58 of 71 centres had the point group of their source's model. Signs weren't checked, and many of the measured values were read from abstracts or from others' tables. Another 8 measured centres have no finished calculation.", "known_error": "In tests in HSE06 on a few centres, the largest coupling of the atom with the most spin changed by up to 7% in a cell twice as large (5 centres, in SiC, AlN, Si₃N₄ and HfO₂), by up to 3% with a higher cutoff and finer grids (9 centres), and by under 1% when relaxed further (10). In the first two of those tests, weaker couplings changed by up to 11% and 6%. All of those were at the Γ point. For five more centres in smaller cells of InGaZnO₄, In₂O₃ and ZnO, three of them at a mean-value point, the higher cutoff and finer grids changed none by over 4%. In narrower gaps the spin reaches further, and the errors are larger: for Se⁺ in Si, in PBEsol, 512 sites on a mesh changed the nearest Si's coupling by about 20%, and a weaker one by over a factor of two. Each PAW file was tested on a few small radicals or free ions, against all-electron X2C in PySCF in the same functional, with the coupling's operator by our own code. Each isotope below has VASP's error in a for the worst test with s-like spin, and for the worst with pure p or d spin, whose a comes from polarisation alone, where there was such a test. Those errors are percentages of the all-electron HSE06 value, and a positive one lies on the side away from zero. With p or d spin, much of r²SCAN's and PBEsol's difference from HSE06 in a is this error in the core's treatment, so b and the atoms' spins compare the functionals more fairly. The field gradients weren't tested in that way. Quadrupole couplings of B, Zn, Ga, Ge and In may be somewhat off. Searching 61 defects again, with three times the random moves, found a lower state at 7 of their 183 stable charges (4%).", "definitions": "Couplings are for H = S·A·I, with the state's whole spin S, and include the sign of the isotope's magnetic moment. The isotropic part a is the contact term. The axial part b is half of the dipolar principal value of largest size, so an axial tensor has a + 2b along its axis and a − b across it. At g = 2, 28.0 MHz splits a line by 1 mT. Vzz is the electric field gradient's principal value of largest size, and η is |Vxx − Vyy|/|Vzz|. In the methods other than HSE06, b and Vzz are from the principal values whose axes lie nearest to HSE06's. An atom's spin is the net spin, in electrons, of all the space that is nearer to it than to any other atom, so a vacancy's is shared among its neighbours. The parts by angular momentum are those within its PAW sphere, which misses much of a diffuse orbital and can take in some of a neighbour's. Places are in Å from the defect's middle. They and the axes are in the Cartesian frame of the primitive cell below. A small v is a vacancy.", "structure_in_HSE06": {"in_words": "A 4-fold site of Ga is empty.", "atoms_as_element_x_y_z_spin": ["N -0.01 1.99 -0.69 0.02", "N 1.72 -1.01 -0.70 0.02", "N -0.02 -0.01 2.13 0.02", "N -1.82 -1.04 -0.73 0.85"]}, "spin_on_all_atoms_by_element": {"HSE06": {"Ga": -0.01, "N": 1.01}, "DD-PBE0": {"Ga": -0.01, "N": 1.01}, "r²SCAN": {"Ga": -0.02, "N": 1.02}, "PBEsol": {"Ga": 0.01, "N": 0.99}, "PBEsol on the mesh": {"Ga": 0.01, "N": 0.99}}, "isotopes": {"¹⁴N": {"I": "1", "γ/2π_MHz/T": 3.078, "Q_barn": 0.02044, "natural_abundance_percent": 99.632, "tests_on_radicals": {"with s-like spin": {"all_electron_a_in_HSE06_MHz": 127, "VASP's_error_percent": {"HSE06": 2, "r²SCAN": 13, "PBEsol": 5}}, "with pure p spin": {"all_electron_a_in_HSE06_MHz": 26.2, "VASP's_error_percent": {"HSE06": 6, "r²SCAN": 67, "PBEsol": 22}}, "VASP's_error_in_b_in_HSE06_percent": 3}}, "⁶⁹Ga": {"I": "3/2", "γ/2π_MHz/T": 10.248, "Q_barn": 0.171, "natural_abundance_percent": 60.108, "tests_on_radicals": {"with s-like spin": {"all_electron_a_in_HSE06_MHz": 1783, "VASP's_error_percent": {"HSE06": -1, "r²SCAN": -3, "PBEsol": 0}}, "with pure p spin": {"all_electron_a_in_HSE06_MHz": -310, "VASP's_error_percent": {"HSE06": 22, "r²SCAN": 31, "PBEsol": 5}}, "VASP's_error_in_b_in_HSE06_percent": -2}}}, "about_the_shells": "No symmetry was imposed on the runs. The approximate point group has those of the crystal's operations that keep the nearby atoms within 0.07 Å (0.2 Å in a flexible network, if its bonds match), and the main spins and their couplings within 15%, in HSE06 or on a mesh if one was run. Spins and tensors are averaged over it, since the supercell and its k-point often have less symmetry than the defect. Where they split like nuclei by more than that, the group found is too low. A shell is the nuclei of one element that lie about as far from the defect's middle and whose principal values match within about 5% of the largest, by symmetry or by chance. Its values are their mean, and its place, neighbours and axis are those of one of them. Only the defect's own atoms, those with the most spin and the most strongly coupled are given, and none that lies nearly as close to the defect's image in the next cell. The values are for one frozen structure, whose spin can be gathered on fewer atoms than ESR finds. A real centre that hops or tunnels between like distortions shows their average, and one on another of the host's sites may differ.", "approximate_point_group": "Cs", "shells": [{"nucleus": "¹⁴N", "count": 1, "role": "the one with the most spin in HSE06", "place_Å": "-1.82 -1.04 -0.73", "neighbours": "3 Ga at 1.92 to 1.93 Å", "spin_on_each_atom": {"HSE06": 0.851, "DD-PBE0": 0.818, "r²SCAN": 0.784, "PBEsol": 0.583, "PBEsol on the mesh": 0.584}, "spin_in_its_sphere_in_HSE06": {"s": 0.024, "p": 0.543}, "isotropic_a_MHz": {"HSE06": 38.2, "DD-PBE0": 34.9, "r²SCAN": 60.5, "PBEsol": 22.3, "PBEsol on the mesh": 22.8}, "core's_part_of_a_in_HSE06_MHz": -39.4, "axial_b_MHz": {"HSE06": 38.7, "DD-PBE0": 37.6, "r²SCAN": 36.5, "PBEsol": 26.4, "PBEsol on the mesh": 26.4}, "principal_values_in_HSE06_MHz": [116, -0.55, -0.48], "axis_of_b_in_HSE06": "0.82 0.47 0.32", "quadrupole_coupling_eQVzz/h_MHz": {"HSE06": 4.13, "DD-PBE0": 3.89, "r²SCAN": 3.56, "PBEsol": 1.8, "PBEsol on the mesh": 1.8}, "η_in_HSE06": 0.04}, {"nucleus": "⁶⁹Ga", "count": 2, "place_Å": "-1.56 -2.79 0.03", "from_the_nearest_atom_with_the_most_spin_Å": 1.92, "neighbours": "4 N at 1.92 to 1.96 Å", "spin_on_each_atom": {"HSE06": -0.005, "DD-PBE0": -0.004, "r²SCAN": -0.006, "PBEsol": -0.002, "PBEsol on the mesh": -0.002}, "spin_in_its_sphere_in_HSE06": {"s": -0.006, "p": -0.011, "d": 0.009}, "isotropic_a_MHz": {"HSE06": -102, "DD-PBE0": -97.3, "r²SCAN": -102, "PBEsol": -73.9, "PBEsol on the mesh": -72.5}, "axial_b_MHz": {"HSE06": 1.12, "DD-PBE0": 0.99, "r²SCAN": 1.12, "PBEsol": 1.08, "PBEsol on the mesh": 1.03}, "principal_values_in_HSE06_MHz": [-104, -103, -100], "axis_of_b_in_HSE06": "0.84 -0.12 0.53", "quadrupole_coupling_eQVzz/h_MHz": {"HSE06": 14.1, "DD-PBE0": 14.0, "r²SCAN": 13.7, "PBEsol": 13.2, "PBEsol on the mesh": 13.1}, "η_in_HSE06": 0.24}, {"nucleus": "⁶⁹Ga", "count": 1, "place_Å": "-1.57 -0.90 -2.64", "from_the_nearest_atom_with_the_most_spin_Å": 1.93, "neighbours": "4 N at 1.92 to 1.95 Å", "spin_on_each_atom": {"HSE06": -0.003, "DD-PBE0": -0.002, "r²SCAN": -0.004, "PBEsol": 0.0, "PBEsol on the mesh": 0.0}, "spin_in_its_sphere_in_HSE06": {"s": -0.005, "p": -0.011, "d": 0.011}, "isotropic_a_MHz": {"HSE06": -97.3, "DD-PBE0": -92.4, "r²SCAN": -98.0, "PBEsol": -69.8, "PBEsol on the mesh": -69.6}, "axial_b_MHz": {"HSE06": 3.22, "DD-PBE0": 3.16, "r²SCAN": 3.04, "PBEsol": 2.88, "PBEsol on the mesh": 2.81}, "principal_values_in_HSE06_MHz": [-102, -98.7, -90.8], "axis_of_b_in_HSE06": "0.74 0.43 -0.52", "quadrupole_coupling_eQVzz/h_MHz": {"HSE06": -14.5, "DD-PBE0": -14.3, "r²SCAN": -14.0, "PBEsol": -14.2, "PBEsol on the mesh": -14.2}, "η_in_HSE06": 0.54}, {"nucleus": "¹⁴N", "count": 2, "place_Å": "-3.18 -3.68 -0.64", "from_the_nearest_atom_with_the_most_spin_Å": 2.97, "neighbours": "4 Ga at 1.94 to 1.96 Å", "spin_on_each_atom": {"HSE06": 0.035, "DD-PBE0": 0.036, "r²SCAN": 0.038, "PBEsol": 0.035, "PBEsol on the mesh": 0.036}, "spin_in_its_sphere_in_HSE06": {"s": 0.002, "p": 0.025}, "isotropic_a_MHz": {"HSE06": 4.97, "DD-PBE0": 4.64, "r²SCAN": 5.3, "PBEsol": 3.42, "PBEsol on the mesh": 3.83}, "core's_part_of_a_in_HSE06_MHz": -1.87, "axial_b_MHz": {"HSE06": 2.0, "DD-PBE0": 2.08, "r²SCAN": 2.15, "PBEsol": 1.9, "PBEsol on the mesh": 1.9}, "principal_values_in_HSE06_MHz": [8.97, 2.97, 2.97], "axis_of_b_in_HSE06": "0.58 0.81 0.05", "quadrupole_coupling_eQVzz/h_MHz": {"HSE06": -0.05, "DD-PBE0": -0.06, "r²SCAN": -0.06, "PBEsol": -0.12, "PBEsol on the mesh": -0.12}}, {"nucleus": "⁶⁹Ga", "count": 2, "place_Å": "-6.38 0.00 0.00", "from_the_nearest_atom_with_the_most_spin_Å": 4.74, "neighbours": "4 N at 1.94 to 1.96 Å", "spin_on_each_atom": {"HSE06": 0.003, "DD-PBE0": 0.003, "r²SCAN": 0.003, "PBEsol": 0.003, "PBEsol on the mesh": 0.003}, "spin_in_its_sphere_in_HSE06": {"p": 0.002, "d": 0.001}, "isotropic_a_MHz": {"HSE06": 4.29, "DD-PBE0": 4.12, "r²SCAN": 3.33, "PBEsol": 4.21, "PBEsol on the mesh": 3.68}, "axial_b_MHz": {"HSE06": 1.88, "DD-PBE0": 1.98, "r²SCAN": 2.04, "PBEsol": 1.88, "PBEsol on the mesh": 1.94}, "principal_values_in_HSE06_MHz": [8.06, 2.46, 2.36], "axis_of_b_in_HSE06": "0.78 -0.53 -0.34", "quadrupole_coupling_eQVzz/h_MHz": {"HSE06": 3.0, "DD-PBE0": 2.95, "r²SCAN": 2.97, "PBEsol": 3.09, "PBEsol on the mesh": 3.19}, "η_in_HSE06": 0.75}, {"nucleus": "⁶⁹Ga", "count": 1, "place_Å": "-4.77 -2.75 0.00", "from_the_nearest_atom_with_the_most_spin_Å": 3.49, "neighbours": "4 N at 1.95 to 1.96 Å", "spin_on_each_atom": {"HSE06": -0.001, "DD-PBE0": -0.001, "r²SCAN": -0.002, "PBEsol": -0.001, "PBEsol on the mesh": -0.001}, "spin_in_its_sphere_in_HSE06": {"p": -0.001}, "isotropic_a_MHz": {"HSE06": -7.35, "DD-PBE0": -7.51, "r²SCAN": -8.65, "PBEsol": -7.86, "PBEsol on the mesh": -8.18}, "axial_b_MHz": {"HSE06": 0.46, "DD-PBE0": 0.46, "r²SCAN": 0.49, "PBEsol": 0.39, "PBEsol on the mesh": 0.38}, "principal_values_in_HSE06_MHz": [-8.0, -7.63, -6.42], "axis_of_b_in_HSE06": "0.85 0.49 -0.21", "quadrupole_coupling_eQVzz/h_MHz": {"HSE06": 2.29, "DD-PBE0": 2.26, "r²SCAN": 2.33, "PBEsol": 2.47, "PBEsol on the mesh": 2.56}, "η_in_HSE06": 0.65}, {"nucleus": "⁶⁹Ga", "count": 2, "place_Å": "1.59 -0.92 -2.54", "from_the_nearest_atom_with_the_most_spin_Å": 3.86, "neighbours": "4 N at 1.85 to 1.98 Å", "spin_on_each_atom": {"HSE06": -0.001, "DD-PBE0": -0.001, "r²SCAN": -0.001, "PBEsol": 0.0, "PBEsol on the mesh": 0.0}, "isotropic_a_MHz": {"HSE06": -4.45, "DD-PBE0": -5.35, "r²SCAN": -8.27, "PBEsol": -14.1, "PBEsol on the mesh": -13.9}, "axial_b_MHz": {"HSE06": 0.29, "DD-PBE0": 0.28, "r²SCAN": 0.28, "PBEsol": 0.08, "PBEsol on the mesh": 0.05}, "principal_values_in_HSE06_MHz": [-4.75, -4.72, -3.87], "axis_of_b_in_HSE06": "0.83 0.06 -0.56", "quadrupole_coupling_eQVzz/h_MHz": {"HSE06": -30.5, "DD-PBE0": -30.1, "r²SCAN": -29.2, "PBEsol": -28.1, "PBEsol on the mesh": -27.9}, "η_in_HSE06": 0.19}, {"nucleus": "¹⁴N", "count": 3, "place_Å": "-0.02 -0.01 2.13", "from_the_nearest_atom_with_the_most_spin_Å": 3.53, "neighbours": "3 Ga at 1.84 to 1.85 Å", "spin_on_each_atom": {"HSE06": 0.019, "DD-PBE0": 0.025, "r²SCAN": 0.035, "PBEsol": 0.077, "PBEsol on the mesh": 0.077}, "spin_in_its_sphere_in_HSE06": {"s": 0.001, "p": 0.014}, "isotropic_a_MHz": {"HSE06": 2.12, "DD-PBE0": 2.24, "r²SCAN": 3.39, "PBEsol": 3.92, "PBEsol on the mesh": 3.7}, "core's_part_of_a_in_HSE06_MHz": -1.01, "axial_b_MHz": {"HSE06": 1.1, "DD-PBE0": 1.37, "r²SCAN": 1.81, "PBEsol": 3.4, "PBEsol on the mesh": 3.43}, "principal_values_in_HSE06_MHz": [4.33, 1.02, 1.01], "axis_of_b_in_HSE06": "0.35 0.20 0.91", "quadrupole_coupling_eQVzz/h_MHz": {"HSE06": -2.39, "DD-PBE0": -2.36, "r²SCAN": -2.26, "PBEsol": -1.92, "PBEsol on the mesh": -1.89}, "η_in_HSE06": 0.06}], "agreement_between_methods": {"about": "Each is against HSE06. The overlap is 1 − Σ|s − s′|/Σ(|s| + |s′|) over all atoms, and is 1 where their spins are the same. The counts and the mean are over the shells above that have a principal value of 5 MHz or more in HSE06, and the mean is of the changes' sizes, in the principal value whose axis lies nearest to that of HSE06's largest.", "DD-PBE0": {"overlap_of_the_atoms'_spins": 0.97, "shells_with_the_same_sign_of_a": "6 of 6", "same_strongest_shell": true, "mean_change_in_the_largest_principal_value_percent": 3}, "r²SCAN": {"overlap_of_the_atoms'_spins": 0.93, "shells_with_the_same_sign_of_a": "6 of 6", "same_strongest_shell": true, "mean_change_in_the_largest_principal_value_percent": 8}, "PBEsol": {"overlap_of_the_atoms'_spins": 0.74, "shells_with_the_same_sign_of_a": "6 of 6", "same_strongest_shell": false, "mean_change_in_the_largest_principal_value_percent": 19}}, "host_crystal": {"space_group": "P6_3mc", "primitive_cell_Å": ["3.1839 0.0000 0.0000", "-1.5920 2.7574 0.0000", "0.0000 0.0000 5.1846"], "supercell_matrix": [[3, -1, 1], [-2, -3, 2], [1, -2, -2]], "nearest_image_Å": 12.6}, "run_times": ["a rough start in PBEsol or PBEsol+U, an HSE06 relaxation, and the couplings in HSE06 and then in the three other methods, and in PBEsol on a mesh, in VASP (155 atoms): 6,566 s on 32 vCPUs (AMD EPYC)."]}